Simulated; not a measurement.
{"property": "core-level binding energies and their shifts (XPS)", "surface": "hydroxylated α-Al₂O₃(1-102), with 4.1 terminal OH and 4.1 bridging OH per nm²", "species": "Hacac (acetylacetone (enol)), after a reaction on the surface. It is split into C5H7O2 (bonded to the surface's Al) and H (bonded to the surface's O). Within the adsorbate 1 O–H bond opened.", "structure_from": "r²SCAN+rVV10 in our DFT code relaxed it, after a search with a learned potential. That search was for the whole adsorbate and met this product on the way, so other products may lie lower, and the barrier to it wasn't calculated. In that functional it lies at -1.91 eV from the clean slab and the free adsorbate.", "series": ["Core levels of the products of the adsorption of Hacac on hydroxylated Al₂O₃, changing its form and face", "Core levels of the products of the adsorption of Hacac on α-Al₂O₃(1-102), changing how the surface is ended"], "slab": "The slab was cut from the bulk crystal, with 3 layers of five planes, of which the lowest is held. Water was split on it, at places that were sought with the learned potential PET-MAD and ranked in r²SCAN+rVV10. Its back has the same ending, which is held too. Here its cell has 28 H, 102 O, 60 Al and 5 C in all, on 1.22 nm², which makes 0.82 of the added species per nm². The clean face is metastable, as a rearranged form of a slab of 180 atoms lies about 0.3 eV lower in r²SCAN+rVV10.", "definition": "A binding energy is the energy that takes one electron out of that atom's core shell, with the other electrons relaxed and the nuclei held, as in the main line of an X-ray photoelectron spectrum (XPS). It counts from the clean face's vacuum level, with the substrate's own lines held where they are on the clean face, as spectra are aligned in practice. A measured spectrum counts from the sample's Fermi level, and so lies several eV lower, so it's the distances between the lines here, the substrate's included, that compare with one. A shift is this line less the other, so that a positive one is a higher binding energy. Its initial-state part is the change in the depth of the shell's Kohn–Sham level without a hole, and its final-state part is the rest, which is negative where the hole is better screened. Satellites, multiplets and vibrations are left out.", "method": "Plane-wave PAW DFT in VASP 6.6.1, in r²SCAN, HSE06 and PBEsol, all on that one structure, with a cutoff of 450 eV, real-space projectors, Gaussian smearing of 0.05 eV, the Γ point, and the Coulomb kernel cut off across the vacuum. The PAW files are H, O, Al_GW and C. Each energy is the difference of two self-consistent total energies, with and without the hole (ΔSCF). The hole is spherical and has no spin, and the rest of the core is frozen. The runs have no spin. The electron leaves the slab. Our own classical correction turns the thin slab, with a hole in every cell, into a thick solid with one hole. It treats the hole as a charge in a layered dielectric (after Komsa and Pasquarello, Phys. Rev. Lett. 110, 095505, 2013), whose permittivity is the slab's own answer to a field in r²SCAN. With a hole the bands' fillings are held, with few or no empty bands, so VASP's warnings of too few bands and of their order are expected. The energy is minimised until a step gains under 3 meV, or for at most 16 steps (twice, if those still gain over 30), in PBEsol from the ground state's orbitals, and then in each other functional from the last one's. That aims at the state which grows out of the ground state, though where the hole pulls an empty level down, electrons can drift into it. Charges are Bader's, from critic2, and count the hole's own. They're only a rough guide to a shift, since a hole makes its atom's basin swell, and the border between two atoms of one element moves easily. So a species' gain of Bader electrons overstates what the hole draws from the slab, most of all where its atom is bonded to the surface. A bond here is a distance within about 0.4 Å of the sum of two covalent radii.", "scale": "The calculation gives only differences, so each functional is made to match one measured line of each element, which no shift depends on: O 1s at 539.9 eV in H2O gas (as given by Ozaki et al., 2016); C 1s at 290.84 eV in CH4 gas (as given by Wang and Chong, 2025); Al 2p3/2 at 72.7 eV from the Fermi level in aluminium (as given by Preobrajenski et al., 2021), with HSE06 made to match r²SCAN on AlCl3 gas instead. ", "known_errors": "Our lab check was on OH, water and small molecules on oxides, half of them on TiO₂. r²SCAN missed 14 measured shifts between two lines of one element in one sample by 0.30 eV on average, or 11% of their mean size (HSE06 by 0.31 eV and PBEsol by 0.29 eV), and by 1.1 at most, and had the right sign in 14 of the 14 of 0.2 eV or more. It missed 4 distances between lines of unlike elements by 0.34 eV on average, or 0.16% (HSE06 by 0.26 eV and PBEsol by 0.53 eV), and by 0.5 at most. That met our own marks. The scale of Al is set in a metallic crystal, and carries over to other materials less well. On such scales r²SCAN's binding energies of gases were off from measurements by -0.1 to +0.1 eV for Sn, -1.2 to -0.3 eV for Ti, -1.1 to -0.3 eV for Cr, +0.3 to +0.4 eV for Fe and +0.2 to +0.9 eV for Co (at most 0.3%), and no other element was tested. A distance between such a line and another element's has that error too, and shifts between like compounds should be surer. On the molecules by which we chose the PAW files, r²SCAN's shifts differed on average from those of all-electron PySCF, whose whole core relaxes, by 0.03 eV for O (2%; 8 molecules; 0.05 eV in the final-state part alone), 0.05 eV for C (1%; 10 molecules; 0.03 eV in the final-state part alone) and 0.15 eV for Al (6%; 6 molecules; 0.09 eV in the final-state part alone). In tests on a few insulators and semiconductors, a line moved by 0.03 eV on average and 0.16 at most with the holes twice as far apart, at the same coverage (21 holes, in PBEsol); by 0.03 eV on average and 0.10 at most with a thicker slab (9 holes, in PBEsol); by 0.01 eV on average and 0.08 at most with a finer k-mesh (15 holes, in PBEsol); by 0.03 eV on average and 0.13 at most with a cutoff of 600 eV and exact projectors (9 holes, in r²SCAN). Between our thin slabs of one compound, the distance of the substrate's own lines from each other varies by up to about 0.4 eV (0.7 in SrTiO₃). No shift of a surface species from a free molecule was checked against measurements, and such a one also has the error of the face's vacuum level. The lines are for this coverage, and include the field of the species in the other cells. In three PBEsol tests outside metals, a quarter of the coverage moved a line by 0.14 to 0.37 eV, or 14 to 27% of the species' change to the vacuum level. A line also depends on its structure: bonds 0.02 Å shorter moved one molecule's Hf 4f by 0.22 eV.", "substrate": {"about": "Its own lines are of a hole on one atom near the clean slab's middle, which is only 6 Å under its outermost atoms, moved by their initial-state shifts to the mean of that element's atoms there.", "binding_energy_eV": {"Al 2p3/2": {"r²SCAN": 78.97, "HSE06": 78.89, "PBEsol": 78.68}, "O 1s": {"r²SCAN": 535.82, "HSE06": 535.76, "PBEsol": 535.87}}, "electronic_permittivity_in_the_slab's_middle_in_r²SCAN": 3.1, "change_of_the_vacuum_level_from_the_clean_face's_in_r²SCAN_eV": -0.52}, "lines": [{"line": "O 1s", "atom": "O1", "which_is": "O in C5H7O2, bonded to C, and to Al of the surface", "atoms_like_it_with_itself": 1, "bond_lengths_ang": {"C": [1.28], "surface Al": [1.86]}, "hydrogen_bonds": ["accepted from O, 2.21 Å from the H"], "height_over_the_clean_face's_outermost_heavy_atom_ang": 0.2, "binding_energy_eV": {"r²SCAN": 536.94, "HSE06": 536.89, "PBEsol": 536.94}, "shifts": [{"from": "the substrate's own line", "eV": {"r²SCAN": 1.12, "HSE06": 1.13, "PBEsol": 1.07}, "initial-state_part_in_r²SCAN_eV": 1.13, "final-state_part_in_r²SCAN_eV": -0.01}, {"from": "free Hacac's O bonded to C", "eV": {"r²SCAN": -0.27, "HSE06": -0.3, "PBEsol": -0.39}, "initial-state_part_in_r²SCAN_eV": 0.71, "final-state_part_in_r²SCAN_eV": -0.98}], "in_r²SCAN": {"bader_charge_without_and_with_the_hole_e": [-1.33, -0.79], "species'_gain_of_bader_electrons_with_the_hole": 0.16, "correction_for_the_hole's_images_already_included_eV": 3.06}}, {"line": "O 1s", "atom": "O2", "which_is": "O in C5H7O2, bonded to C, and to Al of the surface", "atoms_like_it_with_itself": 1, "bond_lengths_ang": {"C": [1.28], "surface Al": [1.99]}, "hydrogen_bonds": ["accepted from O, 1.51 Å from the H"], "height_over_the_clean_face's_outermost_heavy_atom_ang": 0.0, "binding_energy_eV": {"r²SCAN": 537.31, "HSE06": 537.24, "PBEsol": 537.3}, "shifts": [{"from": "the substrate's own line", "eV": {"r²SCAN": 1.49, "HSE06": 1.48, "PBEsol": 1.44}, "initial-state_part_in_r²SCAN_eV": 1.65, "final-state_part_in_r²SCAN_eV": -0.16}, {"from": "free Hacac's O bonded to C", "eV": {"r²SCAN": 0.09, "HSE06": 0.05, "PBEsol": -0.02}, "initial-state_part_in_r²SCAN_eV": 1.23, "final-state_part_in_r²SCAN_eV": -1.14}], "in_r²SCAN": {"bader_charge_without_and_with_the_hole_e": [-1.33, -0.8], "species'_gain_of_bader_electrons_with_the_hole": 0.18, "correction_for_the_hole's_images_already_included_eV": 3.02}}, {"line": "C 1s", "atom": "C3", "which_is": "C in C5H7O2, bonded to O and 2 C", "atoms_like_it_with_itself": 2, "bond_lengths_ang": {"O": [1.28], "C": [1.42, 1.51]}, "height_over_the_clean_face's_outermost_heavy_atom_ang": 1.3, "binding_energy_eV": {"r²SCAN": 292.32, "HSE06": 292.57, "PBEsol": 292.17}, "shifts": [{"from": "free Hacac's C bonded to O and 2 C (the mean of 2 such atoms, at 292.87 eV in r²SCAN)", "eV": {"r²SCAN": -0.55, "HSE06": -0.47, "PBEsol": -0.68}, "initial-state_part_in_r²SCAN_eV": 0.78, "final-state_part_in_r²SCAN_eV": -1.33}], "in_r²SCAN": {"bader_charge_without_and_with_the_hole_e": [0.8, -0.32], "species'_gain_of_bader_electrons_with_the_hole": 0.23, "range_of_the_like_atoms'_initial-state_shifts_from_this_one_eV": [0.0, 0.24], "correction_for_the_hole's_images_already_included_eV": 3.12}}, {"line": "C 1s", "atom": "C4", "which_is": "C in C5H7O2, bonded to H and 2 C", "atoms_like_it_with_itself": 1, "bond_lengths_ang": {"H": [1.08], "C": [1.42, 1.42]}, "height_over_the_clean_face's_outermost_heavy_atom_ang": 1.7, "binding_energy_eV": {"r²SCAN": 289.57, "HSE06": 289.6, "PBEsol": 289.58}, "shifts": [{"from": "free Hacac's C bonded to H and 2 C", "eV": {"r²SCAN": -0.57, "HSE06": -0.56, "PBEsol": -0.66}, "initial-state_part_in_r²SCAN_eV": 0.57, "final-state_part_in_r²SCAN_eV": -1.14}], "in_r²SCAN": {"bader_charge_without_and_with_the_hole_e": [0.0, -1.18], "species'_gain_of_bader_electrons_with_the_hole": 0.15, "correction_for_the_hole's_images_already_included_eV": 3.16}}, {"line": "C 1s", "atom": "C5", "which_is": "C in C5H7O2, bonded to 3 H and C", "atoms_like_it_with_itself": 2, "bond_lengths_ang": {"H": [1.09, 1.09, 1.09], "C": [1.51]}, "height_over_the_clean_face's_outermost_heavy_atom_ang": 2.5, "binding_energy_eV": {"r²SCAN": 290.19, "HSE06": 290.26, "PBEsol": 290.11}, "shifts": [{"from": "free Hacac's C bonded to 3 H and C (the mean of 2 such atoms, at 291.05 eV in r²SCAN, which lie from 290.88 to 291.21)", "eV": {"HSE06": -0.83, "PBEsol": -0.93}, "initial-state_part_in_r²SCAN_eV": 0.08, "final-state_part_in_r²SCAN_eV": -0.94}], "in_r²SCAN": {"bader_charge_without_and_with_the_hole_e": [-0.05, -1.1], "species'_gain_of_bader_electrons_with_the_hole": 0.11, "range_of_the_like_atoms'_initial-state_shifts_from_this_one_eV": [0.0, 0.19], "correction_for_the_hole's_images_already_included_eV": 3.28}}, {"line": "Al 2p3/2", "atom": "Al6", "which_is": "surface Al bonded to 5 O, and to O of the species", "atoms_like_it_with_itself": 2, "bond_lengths_ang": {"O": [1.79, 1.88, 1.95, 1.99, 2.03], "species O": [1.99]}, "height_over_the_clean_face's_outermost_heavy_atom_ang": -1.6, "binding_energy_eV": {"r²SCAN": 79.49, "HSE06": 79.45, "PBEsol": 79.18}, "shifts": [{"from": "the substrate's own line", "eV": {"r²SCAN": 0.53, "HSE06": 0.55, "PBEsol": 0.5}, "initial-state_part_in_r²SCAN_eV": 0.38, "final-state_part_in_r²SCAN_eV": 0.15}], "in_r²SCAN": {"bader_charge_without_and_with_the_hole_e": [2.52, 2.95], "range_of_the_like_atoms'_initial-state_shifts_from_this_one_eV": [0.0, 0.18], "correction_for_the_hole's_images_already_included_eV": 2.81}}, {"line": "O 1s", "atom": "O7", "which_is": "surface O bonded to H and 3 Al", "atoms_like_it_with_itself": 1, "bond_lengths_ang": {"H": [1.0], "Al": [1.87, 1.94, 1.95]}, "hydrogen_bonds": ["donated to O, 1.51 Å from the H"], "height_over_the_clean_face's_outermost_heavy_atom_ang": -1.4, "binding_energy_eV": {"r²SCAN": 537.15, "HSE06": 537.11, "PBEsol": 537.11}, "shifts": [{"from": "the substrate's own line", "eV": {"r²SCAN": 1.33, "HSE06": 1.35, "PBEsol": 1.24}, "initial-state_part_in_r²SCAN_eV": 0.9, "final-state_part_in_r²SCAN_eV": 0.43}], "in_r²SCAN": {"bader_charge_without_and_with_the_hole_e": [-1.55, -0.92], "correction_for_the_hole's_images_already_included_eV": 2.85}}], "agreement_of_the_functionals": {"shifts_whose_sign_they_agree_on": 8, "shifts_whose_sign_they_disagree_on": 0, "other_shifts_within_0.1_eV_of_zero_in_one_or_more": 1, "their_mean_span": "0.10 eV, or 13% of the shifts' mean size"}, "clean_face's_top_atoms'_binding_energies_in_r²SCAN_eV": ["O bonded to H and Al, 0.0 Å deep: 536.35", "Al bonded to 6 O, 1.5 Å deep: 79.19", "O bonded to H and 3 Al, 1.3 Å deep: 537.24", "Al bonded to 5 O, 1.8 Å deep: 79.44", "O bonded to 3 Al, 1.4 Å deep: 534.99", "O bonded to 4 Al, 2.3 Å deep: 535.87", "Al bonded to 6 O, 3.1 Å deep: 79.00", "O bonded to 4 Al, 3.5 Å deep: 535.55", "O bonded to 4 Al, 3.5 Å deep: 536.12"], "structure": {"about": "In Å, with z along the outward normal. The atoms with lines are numbered, and the rest of the species and the slab's nearest atoms follow.", "cell_ang": [[10.798, 0.0, 0.0], [0.674, 11.272, 0.0], [0.0, 0.0, 26.0]], "atoms": ["O1 0.00 0.00 0.00", "O2 -3.23 1.67 -0.27", "C3 -0.66 0.05 1.10", "C4 -1.97 0.49 1.43", "C5 0.15 -0.50 2.24", "Al6 -4.33 2.17 -1.86", "O7 -1.20 1.43 -1.67", "C -3.12 1.11 0.87", "C -4.30 1.29 1.79", "H 0.47 -1.51 1.97", "H -0.38 -0.51 3.19", "H 1.06 0.10 2.35", "H -2.16 0.27 2.47", "H -5.20 1.45 1.22", "H -4.42 0.44 2.46", "H -4.12 2.18 2.41", "H -1.94 1.37 -0.99", "O -5.32 3.63 -1.59", "Al -0.18 -0.12 -1.85", "O -2.83 3.00 -2.63", "Al -2.10 1.32 -3.38", "Al -1.04 3.36 -1.89", "O -5.80 0.95 -1.50", "O -3.58 0.47 -2.58", "O -5.18 2.08 -3.70", "H 1.97 0.96 0.27", "O -0.59 2.57 -3.71", "H -5.49 0.24 -0.87", "H -1.71 3.44 0.45", "H -1.35 -1.96 -0.86", "O -4.31 -0.85 -0.25", "O -1.01 -0.15 -3.68", "O -1.69 -1.30 -1.54", "O -0.09 -3.01 -0.19", "Al -5.40 0.20 -3.37", "O 0.82 3.22 -1.57", "Al -6.22 3.56 -3.29", "O 1.30 0.73 -2.58", "H 1.24 2.58 -0.90", "O -1.63 4.00 -0.32"]}, "run_times": ["the ground state of a slab in VASP, in PBEsol and then r²SCAN and then HSE06, with its answer to a field (195 atoms): 2,223 s on 16 vCPUs (AMD EPYC).", "a core hole of a slab in VASP, in PBEsol and then r²SCAN and then HSE06, 7 runs (195 atoms): 889 to 1,714 s each on 16 vCPUs (AMD EPYC, Intel Xeon)."]}